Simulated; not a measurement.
{"material": "amorphous Fe₇₈Si₁₃B₉", "nominal_atomic_percent": {"B": 9.0, "Fe": 78.0, "Si": 13.0}, "how_its_cells_were_made": "The learned potential PET-OMat-S 1.0 cooled 4 melts of about 100 atoms (starting temperature 2300 to 2500 K) at 63 to 70 K/ps, with its pressure corrected to DFT's, to 45% of their starting temperature, and then to 300 K in a few ps. VASP, in r²SCAN at one k-point, with collinear spin from a ferromagnetic start, then relaxed each glass's atoms and volume at 0 K. So fast a quench leaves more disorder than a real glass has, and the composition may really crystallise or unmix.", "cell": "Number 1 of 4. One cell's values scatter about the glass's.", "atoms_in_the_cell": {"B": 8, "Fe": 76, "Si": 13}, "structure": {"method": "A learned potential's quench, relaxed in r²SCAN by VASP.", "cubic_cell_side_angstrom": 10.33, "positions_angstrom": {"B": [[6.34, 5.93, 7.06], [8.53, 2.15, 4.17], [10.02, 10.05, 6.19], [5.57, 3.84, 4.2], [5.51, 8.38, 5.64], [1.66, 2.12, 4.93], [0.34, 9.66, 3.09], [3.23, 1.82, 2.15]], "Fe": [[4.8, 9.12, 9.95], [1.42, 5.52, 2.95], [1.47, 2.85, 2.91], [7.31, 7.5, 5.8], [4.27, 8.88, 2.27], [4.78, 0.73, 3.09], [10.31, 0.95, 4.4], [7.35, 3.69, 0.94], [8.44, 3.29, 6.04], [10.22, 1.54, 9.88], [6.08, 2.82, 9.28], [10.21, 7.52, 3.21], [7.02, 5.71, 9.41], [4.9, 5.35, 8.41], [2.0, 0.23, 6.34], [4.88, 4.35, 0.36], [0.83, 0.9, 1.72], [6.34, 7.84, 1.67], [8.95, 9.03, 4.6], [6.35, 2.12, 4.76], [2.57, 2.58, 0.31], [5.0, 1.48, 0.61], [2.51, 5.31, 7.39], [8.26, 9.16, 7.45], [4.2, 5.2, 3.94], [7.89, 1.51, 0.29], [4.23, 1.07, 8.39], [6.26, 10.07, 6.38], [2.85, 7.15, 4.21], [0.2, 4.47, 6.71], [2.19, 4.32, 5.02], [0.25, 9.78, 8.22], [6.94, 4.06, 7.55], [8.4, 1.35, 8.06], [3.68, 7.33, 8.52], [3.84, 9.21, 4.81], [0.54, 3.95, 0.75], [2.64, 5.39, 10.04], [4.29, 1.09, 5.73], [9.4, 5.15, 2.56], [4.53, 6.6, 6.11], [6.66, 5.29, 5.12], [9.37, 2.49, 2.19], [0.56, 9.12, 0.52], [1.29, 3.46, 8.72], [5.35, 3.09, 2.35], [8.69, 7.48, 1.22], [7.68, 3.87, 3.52], [3.66, 2.7, 4.11], [0.16, 1.87, 6.89], [2.91, 0.15, 0.76], [4.72, 3.88, 6.26], [9.13, 5.73, 4.96], [8.95, 3.58, 8.83], [2.57, 9.46, 8.82], [6.45, 0.14, 8.92], [2.34, 0.43, 3.6], [8.78, 9.8, 9.96], [1.3, 7.49, 8.83], [6.53, 9.48, 3.88], [8.47, 5.87, 7.31], [5.42, 7.25, 3.87], [0.71, 6.6, 0.84], [6.29, 5.49, 2.18], [9.27, 7.5, 9.18], [1.93, 8.46, 2.46], [10.03, 7.76, 6.69], [3.7, 6.48, 1.96], [8.72, 9.79, 2.19], [8.23, 0.73, 5.62], [2.54, 2.71, 6.75], [10.17, 3.48, 4.43], [2.32, 7.95, 6.65], [7.18, 1.43, 2.66], [6.03, 7.76, 7.86], [1.08, 8.92, 4.9]], "Si": [[1.87, 1.25, 8.66], [2.75, 7.97, 0.34], [6.42, 10.06, 1.22], [7.79, 7.05, 3.45], [7.09, 8.2, 9.82], [8.97, 5.34, 0.28], [3.14, 4.16, 1.98], [1.01, 6.36, 5.32], [4.25, 9.29, 7.23], [3.71, 3.43, 8.72], [5.04, 6.72, 0.03], [6.21, 1.91, 7.09], [0.29, 5.49, 8.87]]}}, "density": {"method": "The volume that VASP's r²SCAN gave after the learned potential's quench.", "known_error": "Against 31 measured amorphous metals it was 3% high on average, and its root-mean-square error in a change was 9%.", "g_per_cm3": 7.07}}